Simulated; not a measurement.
{"formula": "Nb4InC2Se", "space_group": "P-6m2", "property": "relaxed structure and formation energy", "method": {"name": "r²SCAN", "program": "dft", "known_error": "On alloys and other crystals with few anions or none in our tests, it missed measured formation enthalpies by 0.05 eV per atom and volumes by 1.5% on average. Its competing phases and elements may have used any of our builds. Put on one zero, their energies agreed within 0.13 meV per atom in nine of ten, but about one magnetic run in fifty ended in another state."}, "notes": ["A learned potential took the relaxation's first steps, and DFT finished it. No distortion of lower symmetry was looked for, except any that an order of spins or orbitals brings, so the crystal may be unstable against one.", "The hull is built from a list of measured and predicted phases of these elements, in the same method. Most of those were relaxed by a learned potential and then loosely by DFT, which in a few left the potential's cell as it was.", "In our tests the cohesive energies of 22 transition metals missed by 0.4 eV per atom on average, and a compound carries its elements' errors in proportion.", "The states at the Fermi level are averaged over about 0.1 eV.", "A label such as Nb1 counts that element's sites, in the structure's order.", "Our list of phases has no other structure of this formula, so none was compared."], "structure": {"cell": {"a": 3.274, "c": 13.18}, "sites": [["Nb", "2g", 0, 0, 0.3531], ["Nb", "2h", "1/3", "2/3", 0.1809], ["In", "1a", 0, 0, 0], ["C", "2i", "2/3", "1/3", 0.2653], ["Se", "1d", "1/3", "2/3", 0.5]], "relaxed_in": "r²SCAN", "before_relaxation": {"source": "a calculated one from the Open Quantum Materials Database", "space_group": "P-6m2", "cell": {"a": 3.275, "c": 13.333}, "sites": [["Nb", "2g", 0, 0, 0.3535], ["Nb", "2h", "1/3", "2/3", 0.1804], ["In", "1a", 0, 0, 0], ["C", "2i", "2/3", "1/3", 0.2649], ["Se", "1d", "1/3", "2/3", 0.5]]}}, "values": {"formation_energy_eV_per_atom": -0.639, "energy_above_hull_meV_per_atom": 43, "cohesive_energy_eV_per_atom": 6.37, "band_gap_eV": 0.0, "states_at_fermi_level_per_eV_per_atom": 0.37, "unenhanced_sommerfeld_coefficient_mJ_per_K2_per_mol_of_atoms": 0.88, "density_g_per_cm3": 8.0, "volume_Å3_per_atom": 15.29, "magnetic_order": "none", "dimensions_of_bonding": 3, "is_polar": false, "nearest_neighbours_Å": {"Nb–C": 2.19, "Nb–Se": 2.71, "Nb–In": 3.04}, "neighbours": {"Nb1": "3 C at 2.22 Å, 3 Se at 2.71 Å and 9 Nb (3 at 2.95 and 6 at 3.27 Å) [NbC₃Se₃ octahedron, angles 74 to 95°]", "Nb2": "3 C at 2.19 Å, 9 Nb (3 at 2.95 and 6 at 3.27 Å) and 3 In at 3.04 Å", "In": "6 Nb at 3.04 Å and 6 In at 3.27 Å [anticuboctahedron]", "C": "6 Nb (3 at 2.19 and 3 at 2.22 Å)", "Se": "6 Nb at 2.71 Å"}, "lowest_mixture_of_other_formulas": [{"formula": "Nb2InC", "space_group": "P6_3/mmc", "share_of_atoms": 0.5, "formation_energy_eV_per_atom": -0.525, "structure_is_from": "the Materials Project"}, {"formula": "Nb6C5", "space_group": "C2/m", "share_of_atoms": 0.258, "formation_energy_eV_per_atom": -0.699, "structure_is_from": "the Materials Project"}, {"formula": "Nb3Se4", "space_group": "P6_3/m", "share_of_atoms": 0.219, "formation_energy_eV_per_atom": -1.028, "structure_is_from": "the Materials Project"}, {"formula": "Nb2C", "space_group": "Pnma", "share_of_atoms": 0.023, "formation_energy_eV_per_atom": -0.591, "structure_is_from": "the Materials Project"}], "energy_above_that_mixture_meV_per_atom": 43}, "notes_on_the_results": {"notes": ["Through its 3 C and 3 Se, Nb1 shares a face with 1 Nb, edges with 9 Nb, and corners with 9 Nb (Nb–C/Se–Nb 139 to 179°). Through its 3 C, Nb2 shares edges with 3 Nb, and corners with 9 Nb (Nb–C–Nb 97 to 179°). That count leaves out In.", "The formation energy is relative to bcc Nb, tetragonal In, graphite and trigonal Se.", "No lower state came from starting with parallel spins."]}, "run_times": {"relaxation_and_ground_state": ["The learned potential PET-MAD, first guess at the structure, which DFT may not use (8 atoms): 12 s on 4 vCPUs (AMD EPYC).", "r²SCAN single point, 5 runs (8 atoms): from 6 s (363 k-points, light settings) to 13 s (900 k-points) on 4 vCPUs (AMD EPYC), summing to 52 s.", "r²SCAN relaxation (8 atoms, 363 k-points, 7 steps): 19 s on 4 vCPUs (AMD EPYC).", "r²SCAN single point with band energies (8 atoms, 432 k-points, bands at 150 k-points): 24 s on 4 vCPUs (AMD EPYC).", "Together these used 7.1 vCPU-minutes."]}}